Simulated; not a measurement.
{"formula": "Ba4MnSn3O12", "space_group": "Im-3m", "property": "refractive index and optical absorption", "method": {"name": "r²SCAN+U by independent particles, moved to HSE06's gap, without excitons, local fields, phonons or spin–orbit coupling", "program": "dft", "known_error": "We have no test on magnets, and in our tests on 54 other crystals with direct gaps over 1.2 eV, it missed the refractive index measured below the gap by 3% on average."}, "notes": ["In a magnet one shift for all transitions is crude, and those within an ion's own shell, which colour many such crystals, are missing.", "The onsets share the error of HSE06's gap. In our tests on 44 magnetic insulators of 3d metals, HSE06 missed the measured gap, mostly an edge of absorption, by 0.7 eV on average, and was usually too wide.", "Coordinates of k are in the reciprocal axes of the conventional cell.", "The remaining notes are on the crystal's structure and ground state.", "In our tests on oxides, the gap in r²SCAN with a U missed measured ones by 0.5 eV on average, and was about as often too wide as too narrow.", "r²SCAN+U can choose the wrong magnetic order, or give one to a crystal that really has none."], "caution": "The crystal's structure or ground state is in some doubt; see the notes after the results.", "values": {"refractive_index_at_long_wavelengths": 2.15, "electronic_permittivity": 4.61, "refractive_index_at_589_nm": 2.25, "abbe_number": 13, "onset_of_direct_absorption_at_1_per_μm_eV": 3.07, "onset_above_band_gap_eV": 0.41, "onset_of_direct_absorption_at_10_per_μm_eV": 3.27, "direct_absorption_at_589_nm_per_μm": 0, "efficiency_of_an_ideal_solar_cell_0.5_μm_thick_by_direct_absorption_percent": 4.0}, "structure": {"cell": {"a": 8.154}, "sites": [["Ba", "8c", 0.25, 0.25, 0.25], ["Mn", "2a", 0, 0, 0], ["Sn", "6b", 0, 0.5, 0.5], ["O", "12d", 0.25, 0, 0.5], ["O", "12e", 0.2413, 0, 0]], "relaxed_in": "r²SCAN+U (U = 1.7 eV on Mn)", "starting_structure": "a calculated one from the Alexandria database"}, "ground_state": {"method": "r²SCAN+U", "program": "dft", "energy_above_hull_meV_per_atom": 41, "magnetic_order": "ferromagnetic", "kind_of_order_is_decided_in_this_method": false}, "notes_on_the_results": {"notes": ["Every transition is moved up by 1.09 eV, which makes the least direct gap 2.80 eV, as in HSE06. The band gap in HSE06 is 2.66 eV, and without phonons nothing is absorbed between the two.", "The transition across r²SCAN+U's least direct gap, at a point near k = (0.67, 0, 0), is forbidden or nearly so: its Kane energy 2|p|²/m is under 0.01 eV. The first transition at that point whose mean Kane energy is 1 eV or more lies 0.81 eV higher.", "Up to 10 eV, the mean ε₂, smoothed, has peaks of 3.3 at 3.8 eV, 5.2 at 5.2 eV and 5.4 at 9.4 eV.", "Sunlight (AM1.5G) offers 4.4 mA/cm² above the band gap of 2.66 eV, of which a film 500 nm thick on a mirror, with no reflection at its front, absorbs 1.9 by direct transitions. With only the radiative loss of a perfect absorber with that gap, a film's efficiency would be 4.0%.", "The remaining notes are on the crystal's structure and ground state.", "The magnetic order is undecided, since the lowest states are too close to rank with confidence. The spins lie 7.1 Å or more apart and hardly couple, so they would be paramagnetic at all but the lowest temperatures.", "The gap depends on the order: in r²SCAN+U and on the same k-points, another state, with opposed spins and no net moment, has a gap that is 0.14 eV wider."]}, "run_times": {"this_property": ["HSE06 single point with band energies (20 atoms, 3×3×3 k-mesh, bands at 3 k-points, spin-polarised): 52 s on 16 vCPUs (AMD EPYC).", "r²SCAN+U single point with independent-particle optics, 2 runs (20 atoms, 6×6×6 k-mesh, spin-polarised): 71 s (1 k-point for the optics, 54 empty bands) and 17 min (84 empty bands) on 4 vCPUs (AMD EPYC).", "Together these used 86 vCPU-minutes."]}}